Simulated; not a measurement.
{"property": "adsorption energy beyond DFT", "adsorbate": "TiCl4", "adsorbate_name": "titanium tetrachloride", "adsorbate_formula": "Cl4Ti", "surface": "Ru(0001), with a quarter layer of O in hcp hollows (2×2)", "series": ["Adsorption of compounds of Ti on Ru(0001), with a quarter layer of O in hcp hollows (2×2), changing the ligands", "Adsorption of the compounds MCl4 on Ru(0001), with a quarter layer of O in hcp hollows (2×2), changing the central atom M", "Adsorption of TiCl4 on metals with adsorbed O, changing the metal, with its usual cover of O", "Adsorption of TiCl4 on the metals, nitrides and oxides that meet in selective deposition, changing the surface", "Adsorption of TiCl4 on Ru(0001), changing how the surface is ended"], "definition": "The energy of the slab with one adsorbate, less those of the relaxed clean slab and the free adsorbate, so that a negative one means binding. It has no zero-point, thermal or spin–orbit term.", "slab": "The slab was cut from the bulk crystal, with 4 atomic layers. The lowest 2 are held at the bulk's places. Its cell has 64 Ru and 4 O, and one adsorbate on one side, which is 0.99 per nm².", "structures": "A value beyond DFT is from single points on r²SCAN+rVV10's lattice and structures, and not at its own minimum. The structure with the adsorbate is the lowest found in which it stays whole, from poses that learned potentials proposed. Its Ti is bonded to 1 O and 1 Ru of the surface; 2 of its Cl are each bonded to 1 Ru of the surface; 1 of its Cl is bonded to 3 Ru of the surface. Within the slab 2 Ru–O bonds opened.", "methods": {"RPA": "Exact exchange and the RPA's correlation on PBEsol's orbitals, with PAW, cutoffs of 570 eV for the orbitals and 200 eV for the response, and the DFT code's own corrections for that cutoff and for the mesh. It takes the whole slab, without spin, in a cell 24 Å high, with a shifted 2×2 mesh, and the free adsorbate in a box. The slab has Fermi–Dirac smearing of 0.1 eV.", "the functionals": "Plane-wave PAW DFT, with a dipole correction and Gaussian smearing of 0.2 eV, extrapolated to none. r²SCAN+rVV10 relaxed the slabs at a cutoff of 570 eV with a shifted 2×2 mesh, and their energies are single points with a shifted 3×3 mesh. rev-vdW-DF2 and vdW-DF2 each relaxed the lowest structure and its references again, with no search of its own (so a looser form may be lower in it) and with the slab scaled to its own lattice, at 510 eV (570 for vdW-DF2). The free adsorbate is in a box, at Γ with 0.01 eV of smearing. The DFT code's cutoffs are the middle of a smooth edge, and its single points have its search for lower electronic states. The slab's runs have no spin, and that with the adsorbate was tested for a magnetic state."}, "known_errors": {"beyond DFT": "This sort of face and adsorbate is unchecked against measurements. Against 16 measured energies of NH₃ and small organic molecules on Cu, Ag, Au and Pt, RPA erred by 0.12 eV (18%) on average, and missed our marks for changes between like cases; r²SCAN+rVV10 erred by 0.22 eV (31%) in the same cases. In tests of convergence alone, a finer mesh or a higher response cutoff moved the RPA by 0.01 eV (1%) on average.", "the functionals": "This sort of face wasn't checked against measurements. On others r²SCAN+rVV10 mostly bound small adsorbates too strongly, with mean errors of 23% for atoms, radicals and CO on bare metals, 31% for other molecules there and 41% on bare conducting compounds. Against the RPA on its own structures, on Cu, Ru, Mo and TiN, r²SCAN+rVV10 bound molecules more strongly by 0.42 eV on average (44%, in 38 cases), and atoms and radicals by 0.45 eV (12%, in 17). rev-vdW-DF2 did so by 21% and 13%. In 70 random cases, two searches that were at least as thorough as this one differed by over 0.05 eV in five (by up to 1.2 eV, or about 50%), and in a sixth only one of them found a minimum with the molecule whole. So a lower structure is missed in a few per cent or more. In 25 cases, 1.3 to 2 times the area moved the energy by 0.02 eV on average (1%), and 0.19 at most. On ten metallic faces two more held layers moved CO's and O's energies by 0.06 eV on average (2%), and by 0.13 at most."}, "notes": ["In r²SCAN+rVV10 the search also met a lower product of a reaction, so the whole adsorbate is at best metastable."], "doubts": ["Some of these results are doubtful; see the notes after them."], "adsorption_energy_eV": {"RPA": -2.55, "r²SCAN+rVV10": -2.87, "rev-vdW-DF2": -2.47, "vdW-DF2": -1.59}, "agreement": "All the methods agree on the sign.", "structure": {"about": "In Å, from the slab's nearest atom, with z along the outward normal.", "cell_ang": [[10.788, 0.0, 0.0], [-5.394, 9.343, 0.0], [0.0, 0.0, 28.0]], "adsorbate": ["Ti -0.93 1.32 0.56", "Cl 0.92 2.88 0.41", "Cl -2.76 3.25 0.08", "Cl -0.97 1.37 2.77", "Cl -3.01 0.03 0.40"], "nearest_atoms_of_the_slab": ["O 0.00 0.00 0.00", "Ru -2.90 0.35 -1.99", "Ru 1.15 2.72 -1.99", "Ru -1.53 2.78 -1.99", "Ru -4.18 2.72 -2.01", "Ru -2.78 5.04 -1.94", "Ru -0.11 0.33 -2.01", "O -4.25 5.88 -0.84", "O 1.20 5.85 -0.82", "Ru -4.23 -1.88 -1.98", "Ru -0.23 5.05 -1.98", "Ru -5.50 0.34 -1.97", "Ru -1.51 -1.93 -2.04", "Ru 2.62 5.02 -1.94", "O 3.89 1.17 -0.82", "Ru 3.88 2.81 -1.94", "Ru 2.48 0.34 -1.97"]}, "notes_on_the_results": {"doubts": ["It counts as whole, but has 1 Ti–Cl bond stretched by over 18%, and so has gone part of the way to a reaction."]}, "run_times": ["the RPA on PBEsol's orbitals, in the DFT code, 2 runs (68 to 73 atoms): 197 to 210 s each on one H100.", "the RPA on PBEsol's orbitals, for the free adsorbate, in the DFT code (5 atoms): 21 s on one H200."]}